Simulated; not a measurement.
{"formula": "CsLiBr2", "space_group": "P4/nmm", "property": "electric field gradients and quadrupole couplings", "method": {"name": "r²SCAN+rVV10", "program": "dft", "known_error": "In our tests on 74 crystals, 83 quadrupole couplings of various elements lay typically 10% from the measured ones, and within 25% four times in five, though small ones can be far off."}, "notes": ["The gradients are for atoms at rest. Vzz is the tensor's principal value of largest size. A coupling is the size of eQVzz/h, for the isotope's tabulated quadrupole moment Q (Stone, IAEA, INDC(NDS)-0833, 2021). A site's number counts its element's sites in the structure's order.", "The remaining notes are on the crystal's structure and ground state.", "The gap of a halide in r²SCAN+rVV10 is typically 25 to 35% too narrow, by our tests."], "values": {"sites": {"Cs": {"Vzz_1e21_V_per_m2": 2.6, "asymmetry": 0.0, "isotope": "133Cs", "quadrupole_coupling_size_MHz": 0.215, "highest_NQR_line_MHz": 0.046}, "Li": {"Vzz_1e21_V_per_m2": -0.012, "asymmetry": 0.0, "isotope": "7Li", "quadrupole_coupling_size_MHz": 0.012, "highest_NQR_line_MHz": 0.006}, "Br1": {"Vzz_1e21_V_per_m2": -1.58, "asymmetry": 0.0, "Vzz_axis": "along c", "isotope": "79Br", "quadrupole_coupling_size_MHz": 11.8, "highest_NQR_line_MHz": 5.88}, "Br2": {"Vzz_1e21_V_per_m2": 3.94, "asymmetry": 0.0, "Vzz_axis": "along c (towards a neighbouring Li)", "isotope": "79Br", "quadrupole_coupling_size_MHz": 29.4, "highest_NQR_line_MHz": 14.7}}}, "structure": {"origin_choice": 2, "cell": {"a": 5.135, "c": 9.798}, "sites": [["Cs", "2c", 0.25, 0.25, 0.2982], ["Li", "2c", 0.25, 0.25, 0.9157], ["Br", "2a", 0.75, 0.25, 0], ["Br", "2c", 0.25, 0.25, 0.6627]], "relaxed_in": "r²SCAN+rVV10", "starting_structure": "a calculated one from the Materials Project"}, "ground_state": {"method": "r²SCAN+rVV10", "program": "dft", "energy_above_hull_meV_per_atom": 1, "magnetic_order": "none"}, "notes_on_the_results": {"notes": ["By Löwdin's projections, Br1's p orbital along the axis of Vzz holds 1.87 electrons, and the two across it 1.88 each on average; Br2's p orbital along the axis of Vzz holds 1.84 electrons, and the two across it 1.84 each on average. These counts move charge from anions to cations, so they compare only between sites with like neighbours, and to about 0.03 electron. In our tests an imbalance of under 0.2 electron followed the gradient poorly."]}, "run_times": {"this_property": ["r²SCAN+rVV10 single point with electric field gradients (8 atoms, 150 k-points): 8 s on 4 vCPUs (AMD EPYC).", "r²SCAN+rVV10 single point (8 atoms, 150 k-points): 10 s on 4 vCPUs (AMD EPYC).", "Together these used 72 vCPU-seconds."]}}